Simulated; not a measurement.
{"formula": "MgRu2O8", "space_group": "P1", "property": "a calculation that gave no result", "of": {"calculation": "magnetocrystalline anisotropy", "settings": {"functional": "r2SCAN", "self-consistent": false}}, "method": {"name": "magnetocrystalline anisotropy, for the crystal as relaxed in r²SCAN+rVV10", "program": "dft"}, "notes": ["The remaining notes are on the crystal's structure and ground state.", "Without a U, the gap in r²SCAN+rVV10 of a compound with moments on an open d shell can be several times too narrow.", "r²SCAN+rVV10 can choose the wrong magnetic order, or give one to a crystal that really has none."], "caution": "The crystal's structure or ground state is in some doubt; see the notes after the results.", "structure": {"cell": {"a": 5.471, "b": 5.574, "c": 6.873, "alpha": 70.9, "beta": 72.42, "gamma": 67.31}, "sites": [["Mg", "1a", 0, 0, 0], ["Ru", "1a", 0.3112, 0.2655, 0.4913], ["Ru", "1a", 0.6865, 0.6615, 0.0789], ["O", "1a", 0.0498, 0.2632, 0.7068], ["O", "1a", 0.2395, 0.1875, 0.3024], ["O", "1a", 0.3554, 0.5736, 0.4053], ["O", "1a", 0.3842, 0.8596, -0.0062], ["O", "1a", 0.5913, 1.0347, 0.5695], ["O", "1a", 0.7882, 0.7722, 0.2443], ["O", "1a", 0.773, 0.314, 0.1177], ["O", "1a", 0.9264, 0.7649, 0.8604]], "relaxed_in": "r²SCAN+rVV10", "starting_structure": "a calculated one from the Materials Project"}, "ground_state": {"method": "r²SCAN+rVV10", "program": "dft", "energy_above_hull_meV_per_atom": 245, "magnetic_order": "ferromagnetic", "kind_of_order_is_decided_in_this_method": false}, "notes_on_the_results": {"notes": ["The anisotropy is not settled, since second variation couldn't be solved, and self-consistent runs alone aren't made for an order of so low a symmetry. The finest k-mesh has 100 points, with a smearing of 0.05 eV.", "The remaining notes are on the crystal's structure and ground state.", "The crystal's relaxation moved far from the starting structure.", "The crystal's strongest bonds, judged by their lengths, formed layers before its relaxation, and now form a three-dimensional network.", "Started from a learned potential's guess instead, DFT relaxes the crystal into another form, with space group P1 and 13.56 Å³ per atom, which is 43 meV per atom lower.", "Another structure of this formula, one from the Materials Project in space group C2/m, lies 84 meV per atom below the crystal.", "The ground state leaves out spin–orbit coupling, which is strong on Ru, and can change or remove the moments, and with them the order and any gap."]}, "run_times": {"this_calculation": ["r²SCAN single point with force-theorem magnetic anisotropy, stopped by an error (11 atoms, 100 k-points, spin-polarised): 36 s on 16 vCPUs (AMD EPYC).", "r²SCAN single point (11 atoms, 100 k-points, spin-polarised): 21 s on 16 vCPUs (AMD EPYC).", "pymatgen, Ewald sums of magnetic dipoles: 1 s on 4 vCPUs (Intel Xeon).", "Together these used 15 vCPU-minutes."]}}